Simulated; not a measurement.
{"formula": "C6H6MnO6S", "space_group": "Pnma", "property": "band gap and magnetic moments under pressure", "method": {"name": "r²SCAN+rVV10, from cells of slightly less and more volume with the shape and atoms relaxed, at 0 K", "program": "dft", "known_error": "In our tests of r²SCAN on nine mostly stiff crystals without moments, the gap's dE/d ln V was on average 1.0 eV from the measured one and its dE/dP 7 meV per GPa, though a soft crystal's error per GPa can be many times that, and those tests say nothing of a magnet's slopes."}, "notes": ["The remaining notes are on the crystal's structure and ground state.", "Without a U, the gap in r²SCAN+rVV10 of a compound with moments on an open d shell can be several times too narrow.", "r²SCAN+rVV10 can choose the wrong magnetic order, or give one to a crystal that really has none."], "structure": {"cell": {"a": 7.032, "b": 17.912, "c": 6.869}, "sites": [["Mn", "4a", 0, 0, 0], ["H", "8d", 0.0907, 0.0644, 0.3641], ["H", "8d", 0.1085, 0.5282, 0.6486], ["H", "8d", 0.2119, 0.6763, 0.8414], ["C", "8d", 0.2125, 0.1034, 0.7088], ["C", "8d", 0.2364, 0.7109, 0.9682], ["C", "8d", 0.2315, 0.1817, 0.6521], ["O", "8d", 0.0179, 0.5584, 0.7236], ["O", "8d", 0.1694, 0.0881, 0.8818], ["O", "8d", 0.2625, 0.5536, 0.0762], ["S", "4c", 0.2033, 0.25, 0.8243]], "relaxed_in": "r²SCAN+rVV10", "starting_structure": "a measured one from the Crystallography Open Database"}, "values": {"gap_slope_with_pressure_meV_per_GPa": -171, "gap_slope_with_log_volume_eV": 4.03, "least_direct_gap_slope_with_log_volume_eV": 3.81, "log_moment_slope_with_log_volume": 0.03, "hydrostatic_bulk_modulus_GPa": 23.5}, "ground_state": {"method": "r²SCAN+rVV10", "program": "dft", "energy_above_hull_meV_per_atom": 133, "band_gap_eV": 1.57, "magnetic_order": "antiferromagnetic"}, "notes_on_the_results": {"notes": ["With 2% less and more volume (steps of 0.02 in ln V), and the shape and atoms relaxed, in the same magnetic order, the pressure changes by +0.49 and −0.45 GPa, which is a bulk modulus of 23.5 GPa. Each 1% of volume changes a by 0.67%, b by 0.00% and c by 0.33%.", "The r²SCAN+rVV10 gap changes by −80 meV when squeezed and by +81 meV when stretched, so dE/d ln V is 4.03 eV and dE/dP is −171.3 meV per GPa.", "The least direct gap changes by −75 meV when squeezed and by +78 meV when stretched, so its dE/d ln V is 3.81 eV and its dE/dP is −162.2 meV per GPa.", "The integral of the spin density's size, which is 0.25 μB per atom, changes by −0.06% when squeezed and by +0.06% when stretched, so d ln m/d ln V is 0.03."]}, "run_times": {"this_property": ["r²SCAN+rVV10 relaxation in a fixed cell, 6 runs (80 atoms, 60 k-points, spin-polarised): from 2.5 min (4 steps) to 10 min (8 steps) on 16 vCPUs (Intel Xeon), summing to 30 min.", "r²SCAN+rVV10 single point with band energies, 3 runs (80 atoms, 60 k-points, spin-polarised): from 69 s (bands at 25 k-points) to 1.8 min (bands at 24 k-points) on 16 vCPUs (Intel Xeon), summing to 4.4 min.", "Together these used 9.2 vCPU-hours."]}}